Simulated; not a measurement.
{"formula": "Y6AuSb2", "space_group": "P-62m", "property": "magnetic ground state among collinear orders", "method": {"name": "r²SCAN+rVV10", "program": "dft", "known_error": "On metals with no moment on V to Ni or in an f shell in our tests, it told rightly whether a magnet has a net moment or is an antiferromagnet in 4 of 7, gave moments to 7 of 18 that have no magnetic order, and made weak magnets' moments several times too large. Its competing phases and elements may have used any of our builds. Put on one zero, their energies agreed within 0.13 meV per atom in nine of ten, but about one magnetic run in fifty ended in another state."}, "notes": ["The moments are spins alone, and a site's is that within a sphere whose radius is about 0.4 of its atom's shortest bond.", "A label such as Y1 counts that element's sites, in the structure's order.", "The values with spin–orbit coupling rest on a further run, with no atom moved and the spins started along c. All the others leave it out.", "The polarisation is averaged over about 0.1 eV.", "r²SCAN+rVV10 can give a metal moments that are too large, or that the real one lacks, and can choose the wrong order."], "caution": "Some of these results are doubtful; see the notes after them.", "values": {"magnetic_order": "ferromagnetic", "kind_of_order_is_decided_in_this_method": true, "net_moment_μB_per_formula_unit": 5.15, "magnetisation_T": 0.24, "site_moments_μB": {"Y1": 0.44, "Y2": 0.29, "Au": 0.07, "Sb": -0.03}, "spin_polarisation_at_fermi_level_percent": 27, "with_spin_orbit": {"sizes_of_spin_moments_μB": {"Y": {"from": 0.28, "to": 0.43}}, "net_spin_moment_μB_per_formula_unit": 5.05}, "without_it_on_the_same_k_points": {"sizes_of_spin_moments_μB": {"Y": {"from": 0.29, "to": 0.43}}, "net_spin_moment_μB_per_formula_unit": 5.09}, "list_of_orders": [{"order": "parallel spins", "energy_meV_per_magnetic_atom": 0}, {"order": "spins opposed in 1/3 of the Y1–Y1 pairs at 4.35 Å (0.2 to 0.4 μB on only 2/3 of the Y)", "energy_meV_per_magnetic_atom": 17.0}, {"order": "spins opposed in 2/3 of the Y2–Y2 pairs at 5.51 Å (0.3 μB on only 2/3 of the Y)", "energy_meV_per_magnetic_atom": 22}]}, "structure": {"cell": {"a": 8.287, "c": 4.194}, "sites": [["Y", "3f", 0.4066, 0, 0], ["Y", "3g", 0.7531, 0, 0.5], ["Au", "1a", 0, 0, 0], ["Sb", "2d", "1/3", "2/3", 0.5]], "relaxed_in": "r²SCAN+rVV10", "starting_structure": "a calculated one from the Alexandria database"}, "ground_state": {"method": "r²SCAN+rVV10", "program": "dft", "energy_above_hull_meV_per_atom": 7}, "notes_on_the_results": {"notes": ["By their coarse meshes of k-points, the list's energies can be several meV off.", "This is the lowest state found from 11 collinear starts. The list's distances and energies, per Y, are from rougher runs with fewer k-points, on the structure relaxed from parallel spins. With the two compared states relaxed and with the full k-points, the best other state lies 14.2 meV per Y higher. The list leaves out further states, from +33 up."]}}